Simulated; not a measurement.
{"formula": "Sr7GeN6", "space_group": "Pbcn", "property": "point defect", "of": {"defect": "interstitial Ge"}, "method": {"name": "DD-RSH-CAM supercell at one k-point, with the atoms held where r²SCAN left them after a search in PBEsol, and corrected for its size", "program": "VASP 6.6.1, with our DFT code for the band gap and the permittivities, and pydefect 0.10.1 for the correction"}, "notes": ["Charges from +4 to −2 were calculated, in a supercell of 112 atoms whose images lie 13.1 Å apart. There, at one mean-value k-point, away from Γ, VASP relaxed 27 defect structures with PBEsol, and then, with r²SCAN, the best at each charge that the defect held. A relaxation stops, often at its first step in the second functional, once it is predicted to gain under 4 meV more in the first or 8 meV in the second, and that gain is counted. One that runs out of steps may have up to 50 meV left. The size correction (after Kumagai and Oba) uses a static permittivity of 17 to 20 by axis.", "Each charge's spin was chosen at a k-point that splits degenerate levels, and in PBEsol unless another came close there, so a higher one may be the true one. Only its likeliest places were calculated, so a lower one may have been missed. Only the nearest neighbours are listed, so longer bonds may be left out.", "The remaining notes are on the crystal's structure and ground state.", "The gap in r²SCAN is typically 20 to 30% too narrow, by our tests."], "caution": "Some of these results are doubtful; see the notes after them.", "structure": {"cell": {"a": 11.555, "b": 6.565, "c": 13.832}, "sites": [["Sr", "4c", 0, 0.0624, 0.25], ["Sr", "8d", 0.0383, 0.2367, 0.5211], ["Sr", "8d", 0.205, 0.3914, 0.1228], ["Sr", "8d", 0.2253, 0.3555, 0.8741], ["Ge", "4c", 0, 0.5725, 0.25], ["N", "8d", 0.0448, 0.4043, 0.3559], ["N", "8d", 0.1264, 0.2572, 0.7091], ["N", "8d", 0.1661, 0.0945, 0.9975]], "relaxed_in": "r²SCAN", "starting_structure": "a measured one from the Crystallography Open Database"}, "values": {"host_band_gap_eV": 2.51, "stable_charges": null, "transition_levels": [{"charges": "+4/+2", "above_valence_band_eV": 0.79, "below_conduction_band_eV": 1.72}, {"charges": "+2/+1", "above_valence_band_eV": 1.59, "below_conduction_band_eV": 0.92}, {"charges": "+1/-1", "above_valence_band_eV": null, "below_conduction_band_eV": null}, {"charges": "-1/-2", "above_valence_band_eV": null, "below_conduction_band_eV": null}]}, "ground_state": {"method": "r²SCAN", "program": "our DFT code", "energy_above_hull_meV_per_atom": 0, "magnetic_order": "none"}, "notes_on_the_results": {"notes": ["VASP then ran DD-RSH-CAM on seven of the defect's structures and on the perfect cell, with the atoms held. Those are the states that were stable in r²SCAN or might become so, and the hybrid hasn't tested any other charge. The valence-band top is the perfect cell's highest level, moved by r²SCAN's step from its k-point to the true top, and the gap of 2.5 eV is DD-RSH-CAM's by our DFT code. DD-RSH-CAM's share of exact exchange falls from 100% at short range to 17% at long range, which is the inverse of the crystal's electronic permittivity, and is half way between at 0.4 Å.", "The study in r²SCAN has these doubts. The closed shell at a charge of 0 came out unstable beside a stable open one, from whose structure it wasn't started. So a lower form or spin of it may have been missed, and its energy and levels aren't settled. The hybrid ran only on its structures, so a level beside a charge of 0 isn't settled here either.", "As the Fermi level rises through the gap, the defect's charge seems to go from +4 to +2, then +1, then −1, then −2. (+4/+2) lies 0.79 eV above the valence-band top and 1.72 eV below the conduction-band bottom. It takes more than one electron at once (negative U), and there the charge +3 lies 0.58 eV higher. (+2/+1) lies 1.59 eV above the valence-band top and 0.92 eV below the conduction-band bottom. (+1/−1) isn't settled: at a charge of 0, a further electron may well be held like the one before it, but this method can't show by how much. Whatever that state's energy, the charges +1 and −1 cross 2.03 eV above the valence-band top and 0.48 eV below the conduction-band bottom, so the donor level is at least that deep. The charge of −1 may not be stable at all, since the state at a charge of 0 may lie lower. (−1/−2) isn't settled, and came out 2.32 eV above the valence-band top and 0.19 eV below the conduction-band bottom.", "Counting from the valence-band top, the study from r²SCAN's energies, in HSE06's gap of 2.2 eV, has (+4/+2) at 0.49 eV; (+2/+1) at 1.32 eV; (+1/−1) at 1.72 eV; (−1/−2) at 2.08 eV. That puts (+4/+2) 1.66 eV, (+2/+1) 0.84 eV, (+1/−1) 0.43 eV and (−1/−2) 0.08 eV below HSE06's conduction-band bottom. Not all of that study's levels are settled.", "At a charge of +2, it has 2 N at 1.90 Å, and one Sr atom has moved 1.0 Å away from it. At a charge of +1, with one unpaired electron and 44% of the atoms' spin on one Ge, it has 2 N at 1.96 to 1.99 Å, and one Sr atom has moved 1.0 Å away from it. At a charge of +4, it has 3 N at 1.82 to 1.88 Å, and one Sr atom has moved 1.9 Å away from it. At a charge of −1, with one unpaired electron and 65% of the atoms' spin on one N and one Ge, it has 1 N at 1.84 Å, and one N atom has moved 1.5 Å away from it. At a charge of −2, it has 1 N at 1.90 Å, and one N atom has moved 1.5 Å away from it.", "At a charge of +4, DD-RSH-CAM leaves a force of 1.0 eV/Å, net of any in the perfect cell, on an atom, so that state might gain up to some tenths of an eV by relaxing.", "That near the conduction-band bottom, and at so high a charge, (−1/−2) may not lie in the gap at all, given the error of the correction for the cell's size.", "These further numbers aren't settled. By DD-RSH-CAM's own states, at +4, +3, +2, +1, 0, −1 and −2, (+1/0) lies 0.04 eV inside the conduction band."], "on_the_method": {"known_error": "This sort of defect wasn't checked systematically, but donors' levels deeper than 0.1 eV were 0.4 eV from measured ones on average, and anion vacancies' 0.2 eV."}}, "run_times": {"this_property": ["Our DFT code, r²SCAN DFPT permittivity and Born charges with their ground state (56 atoms, 16 k-points, further k-points of its own for the field's response): 2.4 min on 16 vCPUs (AMD EPYC).", "Our DFT code, RPA@r²SCAN dielectric matrix at one q-point with its ground state (56 atoms, 2 k-points, 4,378 empty bands, 100 eV screening cutoff): 16 min on 16 vCPUs (AMD EPYC).", "Our DFT code, DD-RSH-CAM single point (56 atoms, 6 k-points): 4.8 min on 32 vCPUs (AMD EPYC).", "Our DFT code, DD-RSH-CAM's screened stand-in single point with band energies (56 atoms, 6 k-points, bands at 1 k-point): 5.7 min on 32 vCPUs (AMD EPYC).", "Our DFT code, r²SCAN single point (56 atoms, 8 k-points): 30 s on 4 vCPUs (AMD EPYC).", "Our DFT code, HSE06 single point with band energies (56 atoms, 6 k-points, bands at 1 k-point): 3.9 min on 32 vCPUs (AMD EPYC).", "Our DFT code, r²SCAN single point with band energies (56 atoms, 45 k-points, bands at 4 k-points): 21 s on 16 vCPUs (AMD EPYC).", "Our DFT code, r²SCAN DFPT Γ-point phonons, permittivity and Born charges with their ground state (56 atoms, 16 k-points, further k-points of its own for the field's response): 6.5 min on 16 vCPUs (AMD EPYC).", "pydefect, finite-size charge corrections, 33 runs: 2 to 3 s each on 4 vCPUs (AMD EPYC), summing to 74 s.", "Its runs, timed or not, include those on the perfect crystal, and the semilocal search for the defect's structures."]}}